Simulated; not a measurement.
{"formula": "Cs2Y2UTe6", "space_group": "C2/m", "property": "orbital make-up of the electronic states", "method": {"name": "r²SCAN+rVV10, with Löwdin's projections of the states", "program": "our DFT code", "known_error": "In our tests on 61 crystals, our DFT code and VASP agreed within 0.05 eV on a centre and 1 point on a share nine times in ten, but another choice of orbitals often changes a share by 10 to 60% of itself, and typically moves a centre by 0.1 eV, or by 0.3 for an early metal's d and 0.7 for a metal's p."}, "notes": ["Our DFT code projects the states on free atoms' orbitals, made orthogonal by Löwdin's method, and our own script averages over energy, so counts and shares are approximate.", "A shell's centre is the mean energy of the middle 80% of its filled states, over all its element's atoms, and its marks are the means around their 10% and 90% points. Its count includes its share of the bonds, so a formally empty shell has one too.", "Energies are from the valence-band top, and states are counted down to −12 eV, or −17 for Cs 5p, Y 4d, U 6d, Te 5s and Te 5p. A shell may have gaps between its marks, so its centre is a mean and needn't be a level. Weight in a distant band can pull a mark far out, and the centre too.", "In reality the 5f states of U are much changed by spin–orbit coupling and by correlation, which are left out, so their figures are only a rough guide.", "The shares of the highest filled and the lowest empty state are means over any states that are degenerate with them. Those within 0.3 eV can differ, since a flatter band nearby can outweigh that state.", "The rest of the states lies in shells that aren't named, such as most elements' outer s, or in no orbital, as between the atoms. Most metals' empty p shells aren't projected on, so their neighbours' counts and shares take in part of that weight.", "The empty d shell of Cs isn't projected on, so the other atoms' shares take in part of that weight.", "The d shells of Y and U are wide enough to take in part of the neighbours' states, so their weight in the filled states can be too high.", "These states are calculated without spin–orbit coupling, which would split Cs 5p and Te 5p.", "The remaining notes are on the crystal's structure and ground state.", "A partly filled 5f shell has several states in r²SCAN, and a calculation can end in one that is up to 0.1 eV per atom above the lowest, with another gap and another ranking of the magnetic orders.", "The ground state's moments on uranium are the spins alone, without the orbital moments that spin–orbit coupling brings. The real moments on uranium, and their order, may be quite different, or they may vanish.", "With moments on an open 5f shell, the gap in r²SCAN+rVV10 was typically one to two thirds of HSE06's in our tests, both without spin–orbit coupling, which may narrow them.", "With spin–orbit coupling a gap in r²SCAN+rVV10 is usually too narrow, so it needn't be nearer the real one than the gap without.", "r²SCAN+rVV10 can choose the wrong magnetic order, or give one to a crystal that really has none."], "caution": "The crystal's structure or ground state is in some doubt; see the notes after the results.", "values": {"filled_shells": {"Cs 5p": {"electrons_per_atom": 6.0, "centre_eV": -8.71, "lower_mark_eV": -9.1, "upper_mark_eV": -8.6}, "Y 4d": {"electrons_per_atom": 1.8, "centre_eV": null, "lower_mark_eV": null, "upper_mark_eV": -1.2}, "U 6d": {"electrons_per_atom": 2.4, "centre_eV": null, "lower_mark_eV": null, "upper_mark_eV": -1.4}, "U 5f": {"electrons_per_atom": 2.9, "centre_eV": -0.48, "lower_mark_eV": -1.5, "upper_mark_eV": 0.0}, "Te 5s": {"electrons_per_atom": 1.7, "centre_eV": -10.25, "lower_mark_eV": -10.6, "upper_mark_eV": -9.2}, "Te 5p": {"electrons_per_atom": 4.7, "centre_eV": -1.74, "lower_mark_eV": -2.9, "upper_mark_eV": -0.8}}, "shares_within_0.3_eV_of_the_valence_band_top_percent": {"U 5f": 75, "Te 5p": 22, "Y 4d": 1, "the rest": 2}, "shares_within_0.3_eV_of_the_conduction_band_bottom_percent": {"U 5f": 75, "Te 5p": 14, "Y 4d": 8, "Te 5s": 1, "the rest": 2}, "shares_of_the_highest_filled_state_percent": {"U 5f": 77, "Te 5p": 19, "Y 4d": 2, "U 6d": 1, "the rest": 1}, "shares_of_the_lowest_empty_state_percent": {"U 5f": 78, "Y 4d": 10, "Te 5p": 9, "the rest": 2}}, "structure": {"cell": {"a": 7.636, "b": 13.242, "c": 9.448, "beta": 105.78}, "sites": [["Cs", "4g", 0, 0.1668, 0], ["Y", "4h", 0, 0.3324, 0.5], ["U", "2c", 0, 0, 0.5], ["Te", "4i", 0.2692, 0, 0.309], ["Te", "8j", 0.2318, 0.1645, 0.6922]], "relaxed_in": "r²SCAN+rVV10", "starting_structure": "a calculated one from the Alexandria database"}, "ground_state": {"method": "r²SCAN+rVV10", "program": "our DFT code", "energy_above_hull_meV_per_atom": 25, "magnetic_order": "antiferromagnetic"}, "notes_on_the_results": {"notes": ["Part of Y 4d lies far down, among the s bands, which pull its lower mark down to −8.6 eV, and can pull its centre too, which comes out at −2.38 eV, so neither is given as a value.", "Part of U 6d lies far down, among the s bands, which pull its lower mark down to −10.3 eV, and can pull its centre too, which comes out at −3.03 eV, so neither is given as a value.", "The highest energy at which Cs 5p holds most of the states is −8.48 eV, and the next band begins 5.00 eV above that.", "The remaining notes are on the crystal's structure and ground state.", "The ground state's band edges weren't searched for again with spin–orbit coupling, so its gap with that may be too wide."]}, "run_times": {"this_property": ["Our DFT code, r²SCAN+rVV10 single point with density of states (22 atoms, 36 k-points, 240-point k-mesh for the density of states, spin-polarised): 11 min on 16 vCPUs (Intel Xeon)."]}}